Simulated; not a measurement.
{"formula": "LaNiZn4", "space_group": "P-6m2", "property": "electric field gradients and quadrupole couplings", "method": {"name": "r²SCAN", "program": "our DFT code", "known_error": "In our tests on 74 crystals, 83 quadrupole couplings of various elements lay typically 10% from the measured ones, and within 25% four times in five, though small ones can be far off."}, "notes": ["The gradients are for atoms at rest. Vzz is the tensor's principal value of largest size. A coupling is the size of eQVzz/h, for the isotope's tabulated quadrupole moment Q (Stone, IAEA, INDC(NDS)-0833, 2021). A site's number counts its element's sites in the structure's order.", "The gradient at Ni is less sure than the known error says. In our repeats of gradients over 0.3 × 10²¹ V/m² that passed our other checks, our DFT code's and VASP's sizes differed by over a quarter at 17 of 48 sites of Ni and 12 of 44 of Ir, against 4% of all others."], "caution": "Some of these results are doubtful; see the notes after them.", "values": {"sites": {"La": {"Vzz_1e21_V_per_m2": 5.53, "asymmetry": 0.0, "Vzz_axis": "along c", "isotope": "139La", "quadrupole_coupling_size_MHz": 27.5, "highest_NQR_line_MHz": 5.9}, "Ni": {"Vzz_1e21_V_per_m2": -0.98, "asymmetry": 0.0, "isotope": "61Ni", "quadrupole_coupling_size_MHz": 3.85, "highest_NQR_line_MHz": 1.93}, "Zn1": {"Vzz_1e21_V_per_m2": -3.41, "asymmetry": 0.0, "isotope": "67Zn", "quadrupole_coupling_size_MHz": 10.0, "highest_NQR_line_MHz": 3.01}, "Zn2": {"Vzz_1e21_V_per_m2": -3.75, "asymmetry": 0.42, "isotope": "67Zn", "quadrupole_coupling_size_MHz": 11.1, "highest_NQR_line_MHz": 3.21}}}, "structure": {"cell": {"a": 5.288, "c": 4.197}, "sites": [["La", "1a", 0, 0, 0], ["Ni", "1c", "1/3", "2/3", 0], ["Zn", "1e", "2/3", "1/3", 0], ["Zn", "3k", 0.4955, 0.5045, 0.5]], "relaxed_in": "r²SCAN", "starting_structure": "a calculated one from the Materials Project"}, "ground_state": {"method": "r²SCAN", "program": "our DFT code", "energy_above_hull_meV_per_atom": 13, "magnetic_order": "none"}, "notes_on_the_results": {"notes": ["At Ni, Zn1 and Zn2, a coarser mesh of k-points may change the gradient by up to a quarter, or by 0.04 × 10²¹ V/m² where it is small."]}, "run_times": {"this_property": ["Our DFT code, r²SCAN single point with electric field gradients (6 atoms, 5,120 k-points): 28 s on 16 vCPUs (AMD EPYC).", "Our DFT code, r²SCAN single point with electric field gradients (6 atoms, 2,160 k-points): 40 s on 4 vCPUs (AMD EPYC).", "Together these used 10 vCPU-minutes."]}}